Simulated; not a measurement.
{"series": "Knocking H, kicked with any ligands of its own, off Si(111), with one H on each top Si atom, along the normal, after a modification (3 in the cell, or 2.6 per nm²)", "what_changes": "the modifier, and with it the site", "about": "These values are gathered from the members' own records, and the series may have further members that aren't given here. A pair of members is compared in the methods that have both. The methods disagree on it if two put it in opposite orders, each by more than any stated margin, and it's otherwise too close to tell if one is within that margin. Signs are counted likewise. A percentage is null where the mean size is within the margin. Agreement between methods doesn't show that they're right.", "quantities": [{"quantity": "the least kick that takes it off, in eV", "methods_and_checks": ["Molecular dynamics in r²SCAN in VASP, on few k-points, with each threshold found to within 3%. Where surfaces are compared, each has one site, chosen for its few bonds to the host, and beside a foreign atom if any is. It needn't be the easiest site. A group's atoms all get the same velocity, and the threshold for a recoil of just one of them could be quite different. A sample was searched again in other functionals. Three thresholds in r²SCAN were checked against electron-beam damage. A threshold's largest part is the energy to free an atom, which was checked by 24 elements' cohesive energies, without zero-point or spin–orbit terms. In r²SCAN those are a mean of 0.36 eV (6%) off, and the differences between elements 0.51 eV (25%), of which 94% have the right sign. The three thresholds meet the marks that were set beforehand, but those differences miss theirs, of 20%, so a comparison between elemental solids is rough."], "members": [{"member": "added HCl: H from atom 77, with 1 bond to Si", "r²SCAN": 3.68}, {"member": "added HF: H from atom 75, with 1 bond to Si", "r²SCAN": 3.78, "PBEsol": 3.77, "RPBE": 3.58}]}, {"quantity": "the frozen removal energy, in eV", "methods_and_checks": ["In VASP, on few k-points. The energy to take the kicked atoms far away with every atom frozen, theirs and the slab's, as single points on the r²SCAN structure. The slab and the free atoms are each neutral, and each the lowest that a few starting spins led to. The other methods start from r²SCAN's electronic states, and only rVV10 has long-range dispersion. Nothing relaxes, so it's more than a desorption energy. It can't be measured."], "members": [{"member": "added HCl: H from atom 77, with 1 bond to Si", "r²SCAN": 3.61, "r²SCAN+rVV10": 3.62, "PBEsol": 3.62, "RPBE": 3.46, "HSE06": 3.59}, {"member": "added HF: H from atom 75, with 1 bond to Si", "r²SCAN": 3.63, "r²SCAN+rVV10": 3.65, "PBEsol": 3.65, "RPBE": 3.48, "HSE06": 3.62}], "agreement": {"margin": 0.1, "all methods": {"on_each_member's_sign": {"agree": 2, "disagree": 0}, "on_each_pair's_order": {"agree": 0, "disagree": 0, "too_close_to_tell": 1}}, "r²SCAN+rVV10 against r²SCAN": {"on_each_member's_sign": {"agree": 2, "disagree": 0}, "on_each_pair's_order": {"agree": 0, "disagree": 0, "too_close_to_tell": 1}, "mean_difference": 0.015, "mean_absolute_difference_as_percent_of_the_mean_size": 0.4, "mean_absolute_difference_in_changes_between_members_as_percent_of_their_mean_size": null}, "PBEsol against r²SCAN": {"on_each_member's_sign": {"agree": 2, "disagree": 0}, "on_each_pair's_order": {"agree": 0, "disagree": 0, "too_close_to_tell": 1}, "mean_difference": 0.015, "mean_absolute_difference_as_percent_of_the_mean_size": 0.4, "mean_absolute_difference_in_changes_between_members_as_percent_of_their_mean_size": null}, "RPBE against r²SCAN": {"on_each_member's_sign": {"agree": 2, "disagree": 0}, "on_each_pair's_order": {"agree": 0, "disagree": 0, "too_close_to_tell": 1}, "mean_difference": -0.15, "mean_absolute_difference_as_percent_of_the_mean_size": 4.1, "mean_absolute_difference_in_changes_between_members_as_percent_of_their_mean_size": null}, "HSE06 against r²SCAN": {"on_each_member's_sign": {"agree": 2, "disagree": 0}, "on_each_pair's_order": {"agree": 0, "disagree": 0, "too_close_to_tell": 1}, "mean_difference": -0.015, "mean_absolute_difference_as_percent_of_the_mean_size": 0.4, "mean_absolute_difference_in_changes_between_members_as_percent_of_their_mean_size": null}}}]}